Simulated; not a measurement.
{"formula": "BiV3O9", "space_group": "C222_1", "property": "Bader charges", "method": {"name": "r²SCAN, with Bader's analysis of the density", "program": "our DFT code", "known_error": "In our tests on over 100 crystals, our DFT code's and VASP's mean charges of an element differed by 0.01 e in the median, and by about 0.3 e at most, in perchlorates, where our DFT code's match a calculation with all the electrons."}, "notes": ["Sites are numbered by element in the order of the structure's list, and are given only where an element's atoms differ by 0.05 e or more.", "A Bader charge is not an oxidation state: in a salt it's usually smaller, and in an alloy it also counts how the atoms share the space.", "Our own script averages the atoms' charges, and gives any maximum of the density on a bond between two like atoms of a non-metal or metalloid to those atoms.", "The values leave out spin–orbit coupling.", "The remaining notes are on the crystal's structure and ground state.", "With spin–orbit coupling a gap in r²SCAN is usually too narrow, so it needn't be nearer the real one than the gap without."], "values": {"mean_charges_e": {"Bi": 2.18, "V": 2.28, "O": -1.0}, "charges_of_unlike_sites_e": {"O1": -1.05, "O2": -0.94, "O3": -1.04, "O4": -0.99, "O5": -1.03}, "mean_basin_volumes_Å3": {"Bi": 17.4, "V": 7.7, "O": 17.2}}, "structure": {"cell": {"a": 8.997, "b": 11.779, "c": 7.521}, "sites": [["Bi", "4a", 0.1235, 0, 0], ["V", "4a", 0.7429, 0, 0], ["V", "8c", 0.0279, 0.3239, 0.468], ["O", "4b", 0, 0.3719, 0.25], ["O", "8c", 0.0147, 0.186, 0.4767], ["O", "8c", 0.1265, 0.3884, 0.9262], ["O", "8c", 0.1513, 0.0259, 0.6783], ["O", "8c", 0.1939, 0.3729, 0.5366]], "relaxed_in": "r²SCAN", "starting_structure": "a calculated one from the Alexandria database"}, "ground_state": {"method": "r²SCAN", "program": "our DFT code", "energy_above_hull_meV_per_atom": 44, "magnetic_order": "none"}, "notes_on_the_results": {"notes": ["The basins leave out 2% of the cell, where the density is under 0.001 electrons per bohr³.", "The remaining notes are on the crystal's structure and ground state.", "Without spin–orbit coupling, a wide gap in r²SCAN of an oxide of Bi is typically within about 10% of the measured edge of absorption."]}, "run_times": {"this_property": ["Our DFT code, r²SCAN single point with Bader charges (26 atoms, 5×5×5 k-mesh): 25 s on 16 vCPUs (AMD EPYC)."]}}